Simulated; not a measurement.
{"subject": "Segregation of O as an interstitial to the coincidence interface of Si-terminated CoSi2(111) with Ru(0001)", "series": ["Guests as interstitials at the coincidence interface of Si-terminated CoSi2(111) with Ru(0001), in which the guest changes", "O as an interstitial at the interfaces of CoSi2 (fluorite), in which the other material or the faces that meet changes"], "method": "Plane-wave PAW r²SCAN, at a cutoff of 540 eV, with no spin–orbit coupling, zero-point energy or entropy. The periodic cell has 157 sites and one guest for every 0.86 nm² of the interface, 9.9 Å from its images. Its size is fixed, and its second interface, whose atoms are held, is 15.3 Å away across the CoSi2. The learned potential PET-MAD proposed forms at the interface from 66 starts. r²SCAN relaxed 6 of those forms, mostly the likeliest to be lowest. The perfect crystal, in a cell of 96 sites, was searched likewise. Throughout, the perfect crystal included, the guest is an added atom. It may prefer another sort of site, which isn't compared here. A guest beside a vacancy wasn't tried, and a large one may lie lower there. Nor was it tried on the sites of the Ru or inside that, where it may lie lower. Relaxations ran to 0.015 eV/Å, looser than the program's default, on 4 k-points with a Gaussian smearing of 0.25 eV. Each energy is a single point on 27 k-points, at a smearing of 0.15 eV, with a search for lower electronic states, extrapolated to no smearing. In those the program solves a few k-points and interpolates to the rest, which isn't its default, and the search's trials take a coarser mesh. The other cells' meshes are about as dense. The other methods are such single points on r²SCAN's lowest structures, scaled to their own volume of CoSi2: PBEsol (510 eV, lengths × 0.9993) and RPBE (510 eV, lengths × 1.0144). Neighbours are an element's atoms up to 1.25 times as far as its nearest. A segregation energy is a form's energy less that of the guest's lowest form in the perfect crystal, so a negative one means that the interface binds it. Whether the guest would dissolve or precipitate isn't tested.", "known_errors": "In our tests on 6 cases at interfaces, twice the area moved the lowest segregation energy by 0.04 eV on average (8% of the mean size, and at most 0.11 eV), and the change in the work of separation by 0.07 eV on average (8% of the mean size, and at most 0.18 eV). Harder searches on other potentials found a form over 0.05 eV lower, in the bulk or at the interface, in none of 20 random cases, and on the faces in 4 of 20. None of those tests had a compound wire or SiO2. An added guest in a conducting compound has many forms. ", "lab_check": "Too few measurements could be compared to pass or fail our segregation energies at interfaces. Against the only one, a loosely measured enthalpy at Al's interface with Al₂O₃, r²SCAN bound the guest too weakly, by 57% of the measured size.", "clean_interface": {"method": "r²SCAN", "surface_cells_of_wire_and_partner": [7, 13], "angle_between_their_shortest_lattice_vectors_deg": 5.2, "wire_strain_percent": 0, "partner_principal_strains_percent": [2.0, 2.0], "wire_thickness_A": 15.3, "partner_thickness_A": 8.5, "wire_atoms_in_a_full_layer": 21, "wire_atoms_added_at_the_interface": 0, "wires_outer_layers": [{"atoms": 21, "spacing_from_the_partners_first_layer_A": 2.6}], "pairs_across_the_interface": {"Co-Ru": {"shortest_A": 2.7, "within_3.26_A": {"pairs_per_nm2": 17.5, "mean_A": 2.77}}, "Si-Ru": {"shortest_A": 2.28, "within_3.08_A": {"pairs_per_nm2": 29.2, "mean_A": 2.61}}}, "a_layer_of_the_wire": "It has 3 planes, over which its values are means. The outermost plane is 1.89 Å from the partner's first layer.", "work_of_separation_J_m2": 3.85, "work_of_parting_one_layer_within_the_wire_J_m2": 3.13, "found_by": "learned potentials' searches over translations and the number of the wire's formula units, with the lowest forms relaxed in r²SCAN. The orientation and termination were chosen, and the interface was kept sharp."}, "in_the_perfect_crystal": [{"form": "interstitial", "r²SCAN": {"nearest_site_of_the_clean_cell_A": 1.33, "guest_to_neighbours_A": {"Si": [1.65, 1.65], "Co": [1.98, 1.98]}, "guest_Voronoi_volume_A3": 10.4, "largest_move_of_the_host_A": 0.32, "guest_Bader_charge_e": -1.7}}], "at_the_interface": [{"form": "interstitial, 2.6 Å from the plane", "such_places_per_nm2": 3.5, "r²SCAN": {"nearest_site_of_the_clean_cell_A": 1.32, "guest_to_neighbours_A": {"Si": [1.68, 1.72], "Co": [1.89]}, "guest_Voronoi_volume_A3": 11.3, "largest_move_of_the_host_A": 0.44, "guest_Bader_charge_e": -1.63, "segregation_energy_eV": -0.72}}, {"form": "interstitial, 1.8 Å from the plane", "such_places_per_nm2": 3.5, "r²SCAN": {"nearest_site_of_the_clean_cell_A": 1.36, "guest_to_neighbours_A": {"Si": [1.67, 1.73], "Co": [1.89]}, "guest_Voronoi_volume_A3": 11.2, "largest_move_of_the_host_A": 0.43, "guest_Bader_charge_e": -1.63, "segregation_energy_eV": -0.33}}, {"form": "interstitial, 1.9 Å from the plane", "such_places_per_nm2": 3.5, "r²SCAN": {"nearest_site_of_the_clean_cell_A": 1.31, "guest_to_neighbours_A": {"Si": [1.66, 1.73], "Co": [1.88]}, "guest_Voronoi_volume_A3": 11.0, "largest_move_of_the_host_A": 0.41, "guest_Bader_charge_e": -1.63, "segregation_energy_eV": -0.17}}, {"form": "interstitial, 2.8 Å from the plane", "such_places_per_nm2": 3.5, "r²SCAN": {"nearest_site_of_the_clean_cell_A": 1.35, "guest_to_neighbours_A": {"Si": [1.68, 1.7], "Co": [1.89]}, "guest_Voronoi_volume_A3": 10.9, "largest_move_of_the_host_A": 0.49, "guest_Bader_charge_e": -1.62, "segregation_energy_eV": -0.16}}, {"form": "interstitial, 2.7 Å from the plane", "such_places_per_nm2": 3.5, "r²SCAN": {"nearest_site_of_the_clean_cell_A": 1.35, "guest_to_neighbours_A": {"Si": [1.69, 1.71], "Co": [1.89]}, "guest_Voronoi_volume_A3": 11.2, "largest_move_of_the_host_A": 0.42, "guest_Bader_charge_e": -1.62, "segregation_energy_eV": -0.15}}, {"form": "interstitial, 2.8 Å from the plane", "such_places_per_nm2": 3.5, "r²SCAN": {"nearest_site_of_the_clean_cell_A": 1.35, "guest_to_neighbours_A": {"Si": [1.68, 1.69], "Co": [1.87]}, "guest_Voronoi_volume_A3": 11.0, "largest_move_of_the_host_A": 0.41, "guest_Bader_charge_e": -1.62, "segregation_energy_eV": -0.14}}], "lowest_form": {"segregation_energy_eV": {"r²SCAN": -0.72, "PBEsol": -0.77, "RPBE": -0.82}, "agreement": "The methods agree on the sign. In r²SCAN, PBEsol and RPBE the interface binds the guest. They span 0.10 eV, or 12% of the largest."}, "cohesion": {"method": "The cell is parted between its two materials by 13 Å of vacuum, with a dipole correction, and relaxed. The change in the work of separation is the guest's energy on the faces less that in its lowest form at the interface (Rice and Wang's measure), so a positive one strengthens it and a negative one embrittles it. This is ideal brittle parting, with no plasticity, and it matters only as far as the guest gathers there. r²SCAN relaxed 4 of the potential's forms on the faces. The two materials stay joined at the cell's second interface.", "lab_check": "This sort missed its lab check, of the sign of a guest's effect on adhesion. With the guest in the lowest form that counted on either face, r²SCAN (in some cases r²SCAN+rVV10) had the right sign in 12 of 13 cases where it lowers a measured adhesion, and in 6 of 11 where it raises one (3 of 11 before we found values on oxides' faces unsound, and stopped counting them). With the guest kept on the wire's face those were 9 of 13 and 9 of 11. Most of the measurements are loose, and a bare face can be far more reactive than a real one.", "with_the_guest_on_the_face_of_the_wire": {"form": "added, 1.1 Å beyond the outermost plane of the face of CoSi2", "r²SCAN": {"guest_to_neighbours_A": {"Si": [1.61], "Co": [1.93]}, "largest_move_of_the_host_A": 0.2, "guest_Bader_charge_e": -1.38, "change_in_work_function_eV": 0.22, "segregation_energy_eV": -1.56}, "change_in_work_of_separation_eV_per_guest": {"r²SCAN": -0.85, "PBEsol": -0.85, "RPBE": -0.87}, "at_this_coverage": {"r²SCAN": {"J_m2": -0.16, "percent_of_the_clean_work": -4.1}}, "agreement": "The methods agree on the sign. In r²SCAN, PBEsol and RPBE it lowers the work of this parting, which isn't the easiest. They span 0.02 eV, or 2% of the largest."}, "with_the_guest_on_the_face_of_the_other_material": {"form": "added, 1.1 Å beyond the outermost plane of the face of Ru", "r²SCAN": {"guest_to_neighbours_A": {"Ru": [1.99, 1.99, 1.99]}, "largest_move_of_the_host_A": 0.13, "guest_Bader_charge_e": -0.93, "change_in_work_function_eV": 0.08, "segregation_energy_eV": -2.18}, "change_in_work_of_separation_eV_per_guest": {"r²SCAN": -1.46, "PBEsol": -1.54, "RPBE": -1.36}, "at_this_coverage": {"r²SCAN": {"J_m2": -0.27, "percent_of_the_clean_work": -7.1}}, "agreement": "The methods agree on the sign. In r²SCAN, PBEsol and RPBE it lowers the work of separation of the interface. They span 0.18 eV, or 12% of the largest."}, "notes_on_the_results": {"doubts": ["The clean CoSi2 parts more easily within itself, so this isn't where the joint would break, and its own atoms may also gain by staying on the other face."]}}, "structure": {"about": "The lowest form at the interface, relaxed in r²SCAN, in Å, from the guest outwards. The interface is normal to z.", "cell": [[9.396, 3.255, 0.0], [-7.517, 6.51, 0.0], [5.638, -1.085, 23.791]], "atoms": "O 0.00 0.00 0.00; Si 1.49 0.78 -0.03; Si -0.60 -0.39 -1.56; Co -0.95 -0.64 1.51; Si -2.63 0.55 0.25; Co 1.31 0.74 -2.32; Si -0.79 -2.67 0.21; Si -0.77 2.09 1.77; Si 1.59 -1.69 1.77; Co 1.31 2.76 1.15; Co 3.15 -0.54 0.70; Co -2.53 0.59 -2.07; Co -0.64 -2.56 -2.09; Si 1.24 2.84 -1.38; Si -0.67 1.71 -2.97; Si 3.10 -0.46 -1.55; Si 1.22 -1.48 -2.98; Si -2.86 -1.81 1.70; Si -0.62 3.82 0.01; Si 3.16 1.44 1.72; Co -2.55 2.83 0.73; Ru 0.65 -1.07 3.73; Ru -0.88 1.00 3.74; Si 3.03 -2.70 0.02; Si 1.16 -3.69 -1.28; Si -2.55 2.81 -1.50; Co 1.07 -3.79 1.17; Si -2.53 -1.53 -2.96; Ru 1.79 1.43 3.61; Ru -1.93 -1.37 3.75; Co -0.63 3.88 -2.22; Co 3.04 -2.64 -2.21; Si -4.44 -0.41 -1.30; Si 3.17 1.81 -2.98; Co -4.55 -0.38 1.19; Si -2.55 -3.70 -1.50; Si 1.21 0.64 -4.57; Ru 3.41 -0.84 3.43; Si 4.91 0.71 0.01; Si -4.36 1.88 1.65; Ru 0.33 3.58 3.57; Ru -0.34 -3.62 3.61; Si -2.55 0.64 -4.44; Ru -3.63 0.78 3.61; Si -0.67 -2.61 -4.44; Ru 2.27 -3.40 3.57; Si 4.91 -1.61 1.71; Co 4.98 0.70 -2.22; Si -4.41 1.70 -2.93; Co -0.69 1.71 -5.26; Co 1.19 -1.54 -5.27; Ru 0.62 0.49 5.73; Si 4.97 -1.53 -2.96; Si -0.68 3.89 -4.51; Co -2.54 -1.52 -5.24; Si 3.07 -2.62 -4.50; Si -0.68 -0.45 -6.04; Ru 4.69 1.66 3.58; Ru -0.54 -2.12 5.73; Ru -2.23 0.20 5.74; Ru 2.25 -1.80 5.64; Co 3.09 1.76 -5.25; Ru -1.03 2.76 5.65; Si -6.34 0.65 0.17; Ru 3.34 0.71 5.62; Ru 1.78 3.00 5.65; Co -6.30 0.68 -2.10; Co 6.65 -0.55 0.72; Si 3.08 -0.44 -5.98; Si 4.97 0.65 -4.51; Si 1.20 2.82 -6.03; Ru 5.08 -3.24 3.46; Co -4.44 1.72 -5.22; Ru -6.36 0.61 3.04; Si -2.57 2.81 -5.97; Ru -3.75 2.45 5.62; Ru 6.29 -0.60 3.44; Ru 1.05 -4.36 5.66; Co 4.96 -1.53 -5.23; Si -2.55 -3.70 -5.96; Si -4.42 -0.43 -6.03; Ru -4.95 -0.05 5.66; Ru 4.93 -1.56 5.57; Si -6.31 0.66 -4.44; Si -0.66 1.70 -7.55; Ru 0.80 -1.14 7.66; Si 1.16 -1.57 -7.55; Ru -0.88 1.17 7.66; Ru -2.04 -1.44 7.66; Si -2.57 -1.50 -7.54; Ru 1.92 1.43 7.75; Ru 6.04 0.88 5.66; Si 3.09 1.74 -7.53; Co -0.69 -0.45 -8.36; Ru 3.54 -0.89 7.73; Ru 0.30 3.63 7.77; Ru -0.38 -3.69 7.75; Ru -3.66 0.87 7.75; Si 8.43 -1.54 1.65; Ru 2.34 -3.39 7.77; Co 3.03 -0.43 -8.25; Si -8.16 1.77 -2.93; Co 1.23 2.79 -8.35; Si -4.47 1.72 -7.51; Co -2.57 2.75 -8.24; Si 4.95 -1.54 -7.51; Si -6.32 2.80 -6.02; Ru 4.64 1.61 7.77; Ru 3.05 3.87 7.82; Si 1.17 0.64 -9.15; Co -2.53 -3.68 -8.24; Co -4.46 -0.41 -8.35; Si -2.57 0.60 -9.15; Si -0.67 -2.61 -9.15; Ru 7.67 -1.31 5.62; Ru 0.50 0.42 9.66; Ru 5.05 -3.09 7.74; Si -0.69 3.89 -8.95; Co -8.19 1.72 -5.21; Ru -0.54 -1.95 9.66; Ru -2.07 0.14 9.66; Ru 6.20 -0.69 7.74; Ru 2.21 -1.71 9.77; Ru -1.08 2.68 9.77; Si -4.45 -2.62 -8.95; Ru 3.29 0.67 9.81; Ru 1.70 2.92 9.93; Si -0.70 -0.46 -10.61; Si -4.45 3.88 -8.95; Ru 1.03 -4.23 9.93; Co -6.36 2.76 -8.35; Si 3.00 -0.47 -10.48; Si 1.21 2.80 -10.62; Si -2.55 2.75 -10.48; Si -6.33 0.63 -9.19; Si -8.19 1.69 -7.51; Ru 3.84 -4.08 9.81; Ru 4.57 3.18 9.93; Si -2.56 -3.67 -10.48; Si -4.49 -0.45 -10.62; Ru 6.16 0.89 9.77; Ru 4.94 -1.55 10.39; Co 1.08 0.65 -11.58; Si 1.35 0.77 11.75; Co -0.73 3.93 -11.18; Co -2.56 0.52 -11.58; Co -0.63 -2.56 -11.58; Si -2.79 0.69 11.75; Si -0.66 -2.86 11.75; Co -4.49 -2.69 -11.18; Si 2.94 -2.82 11.72; Ru 7.68 -1.24 9.81; Co -4.40 3.87 -11.18; Si -6.34 2.76 -10.62; Si 4.83 0.81 11.72; Si 3.06 3.88 11.73; Co -6.34 0.62 -11.74; Si 7.03 -2.64 11.72"}, "run_times": ["relaxations with the learned potential PET-MAD, which propose the guest's sites, 4 runs (96 to 157 atoms): 169 to 393 s each on 16 vCPUs (AMD EPYC).", "r²SCAN relaxation, 12 runs (96 to 158 atoms): 111 to 1,944 s each on 8 vCPUs (AMD EPYC, Intel Xeon).", "r²SCAN single point, with a search for lower electronic states, in the DFT code, 2 runs (96 to 97 atoms): 536 to 578 s each on 8 vCPUs (AMD EPYC).", "PBEsol stresses of the perfect crystal, for its lattice, in the DFT code (3 atoms): 6 s on 16 vCPUs (AMD EPYC).", "PBEsol single point, with a search for lower electronic states, in the DFT code, 2 runs (96 to 97 atoms): 272 to 289 s each on 8 vCPUs (AMD EPYC).", "RPBE stresses of the perfect crystal, for its lattice, in the DFT code (3 atoms): 6 s on 16 vCPUs (AMD EPYC).", "RPBE single point, with a search for lower electronic states, in the DFT code, 2 runs (96 to 97 atoms): 237 to 294 s each on 8 vCPUs (AMD EPYC).", "r²SCAN single point, with a search for lower electronic states, in the DFT code, 8 runs (157 to 158 atoms): 981 to 3,195 s each on 16 vCPUs (AMD EPYC, AMD EPYC 9755, Intel Xeon).", "PBEsol single point, with a search for lower electronic states, in the DFT code, 4 runs (157 to 158 atoms): 714 to 2,432 s each on 16 vCPUs (Intel Xeon).", "RPBE single point, with a search for lower electronic states, in the DFT code, 4 runs (157 to 158 atoms): 515 to 2,043 s each on 16 vCPUs (AMD EPYC, Intel Xeon).", "r²SCAN relaxation, 5 runs (157 to 158 atoms): 404 to 964 s each on 16 vCPUs (AMD EPYC, Intel Xeon).", "r²SCAN relaxation, 2 runs (157 atoms): 18 to 19 s each on one H100.", "r²SCAN single point, with a search for lower electronic states, in the DFT code, 3 runs (158 atoms): 80 to 96 s each on one H100.", "PBEsol single point, with a search for lower electronic states, in the DFT code, 2 runs (157 to 158 atoms): 45 to 54 s each on one H100.", "RPBE single point, with a search for lower electronic states, in the DFT code, 2 runs (158 atoms): 47 to 57 s each on one H100."]}